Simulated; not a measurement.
{"material": "amorphous Zr₆₃Si₂₃Ba₁₄ oxide", "nominal_atomic_percent": {"Ba": 4.9, "O": 65.03, "Si": 8.04, "Zr": 22.03}, "how_its_cells_were_made": "The learned potential PET-MAD-S 1.6 cooled 6 melts of about 100 atoms (starting temperature 3900 to 4400 K) at 87 to 98 K/ps, with its pressure corrected to DFT's, to 45% of their starting temperature, and then to 300 K in a few ps. VASP, in r²SCAN+rVV10 without spin, then relaxed each glass's atoms and volume at 0 K. Springs kept the hot anions from pairing. So fast a quench leaves more disorder than a real glass has, and the composition may really crystallise or unmix.", "cell": "Number 2 of 6. One cell's values scatter about the glass's.", "atoms_in_the_cell": {"Ba": 5, "O": 65, "Si": 8, "Zr": 22}, "structure": {"method": "A learned potential's quench, last relaxed in r²SCAN+rVV10 by our DFT code.", "cubic_cell_side_angstrom": 11.138, "positions_angstrom": {"Ba": [[5.66, 8.21, 1.4], [11.09, 2.62, 10.74], [3.61, 3.2, 3.07], [6.85, 1.53, 1.44], [1.74, 9.75, 10.1]], "O": [[0.61, 10.55, 3.43], [3.25, 10.04, 4.38], [1.66, 6.82, 2.45], [1.92, 5.8, 6.88], [3.16, 3.14, 6.81], [6.35, 4.16, 4.15], [1.27, 5.9, 11.12], [0.26, 4.94, 8.89], [7.34, 10.41, 0.49], [3.48, 3.67, 9.53], [2.88, 0.83, 2.63], [7.47, 9.14, 8.0], [6.3, 4.21, 9.29], [3.7, 1.2, 5.32], [5.73, 2.05, 6.75], [10.99, 8.99, 1.09], [1.52, 10.23, 6.25], [3.26, 5.07, 1.27], [0.46, 5.45, 4.94], [2.67, 9.48, 1.58], [10.59, 11.06, 10.19], [0.81, 4.35, 2.19], [5.11, 10.07, 6.38], [3.14, 5.42, 4.57], [9.01, 2.36, 3.94], [2.0, 1.26, 10.39], [10.8, 7.44, 9.69], [4.78, 2.85, 0.53], [9.81, 1.02, 1.33], [9.1, 5.04, 3.74], [10.26, 9.83, 7.88], [8.99, 10.24, 2.8], [10.56, 3.31, 6.12], [7.87, 6.46, 9.37], [8.6, 3.06, 9.69], [10.61, 8.31, 4.01], [0.66, 2.09, 3.71], [10.97, 7.46, 7.06], [1.8, 7.8, 5.18], [7.54, 3.83, 6.9], [8.48, 1.58, 6.58], [4.09, 6.3, 9.52], [6.96, 6.62, 5.7], [8.02, 7.28, 2.37], [9.03, 6.02, 7.31], [8.73, 9.1, 10.13], [10.66, 0.59, 5.47], [10.65, 1.36, 7.99], [5.58, 6.29, 3.01], [4.09, 0.03, 0.22], [6.69, 9.37, 4.31], [5.3, 8.8, 9.97], [8.37, 0.41, 8.9], [5.7, 7.36, 7.81], [6.05, 1.04, 9.56], [7.96, 3.9, 1.35], [4.57, 7.75, 5.44], [3.7, 0.93, 8.09], [5.03, 10.5, 2.43], [6.23, 1.36, 4.06], [9.89, 5.26, 11.01], [8.8, 8.75, 5.82], [6.29, 5.62, 0.54], [3.32, 8.48, 8.22], [5.03, 5.05, 6.84]], "Si": [[3.59, 10.83, 1.72], [1.71, 5.53, 1.5], [4.1, 1.8, 6.8], [1.9, 6.17, 5.26], [9.95, 0.05, 8.71], [4.61, 7.75, 8.93], [11.08, 5.94, 10.18], [10.11, 1.75, 6.48]], "Zr": [[9.43, 10.18, 0.59], [3.25, 9.06, 6.22], [7.3, 2.25, 8.42], [3.39, 4.78, 7.86], [10.94, 9.03, 5.94], [5.19, 10.83, 4.42], [4.66, 4.7, 10.94], [6.88, 10.21, 9.68], [8.59, 8.55, 3.77], [7.4, 5.33, 2.64], [6.59, 8.58, 6.27], [3.83, 1.61, 10.05], [10.68, 3.95, 3.85], [10.82, 5.34, 7.01], [1.03, 8.69, 2.61], [5.16, 5.94, 4.88], [10.14, 0.8, 3.27], [7.26, 2.68, 5.18], [9.21, 7.94, 8.49], [1.81, 0.46, 4.61], [7.96, 4.78, 10.62], [6.96, 5.58, 7.66]]}}, "density": {"method": "The volume that VASP's r²SCAN+rVV10 gave after the learned potential's quench.", "known_error": "It was 4% from the measured density (root mean square) in 45 oxide glasses and dense films.", "g_per_cm3": 4.76}, "thermal_conductivity": {"method": "Calculated by the harmonic theory of Allen and Feldman, in r²SCAN+rVV10 without spin, by our plane-wave PAW DFT code. That relaxed the cell's atoms again at its volume, to 0.003 eV/Å, and found its force constants by perturbation theory, at 500 eV and Γ. They were interpolated to 4×4×4 wavevectors, with the long-ranged forces of the Born charges. A mode's diffusivity sums its couplings to the others by the heat flux, and we gave that sum's delta function a Gaussian's standard deviation of 1.2 meV, which is four spacings of the lower half of the modes. The modes have Bose–Einstein statistics, and the structure is frozen at every temperature. Anharmonicity, the long free paths of sound waves, any electrons' heat and a film's interfaces are left out.", "known_error": "It usually reads low, and it failed its check on films. For about 55 bulk oxide glasses at room temperature, it gave a median 0.8 of the measured value, and 0.65 to 1.1 for eight in ten. About a quarter of those were measured as diffusivities, which we multiplied by our own heat capacities. For 19 oxide and nitride films the median was 0.8 too, but that range was 0.5 to 1.6, and it predicted the changes between one laboratory's films no better than assuming none. In–Zn and In–Ga–Zn oxides read 0.45 to 0.75, and no oxide of Hf or Zr could be checked. Other temperatures are nearly unchecked, and the cold values can be much lower still, as Si₃N₄'s was at 100 K.", "cautions": ["Some of these results are doubtful; see the notes after them."], "at_300_k_w_per_m_k": 0.735, "along_x_y_and_z_at_300_k_w_per_m_k": [0.716, 0.725, 0.765], "by_temperature_w_per_m_k": {"100 K": 0.378, "150 K": 0.516, "200 K": 0.615, "250 K": 0.685, "300 K": 0.735, "400 K": 0.799, "500 K": 0.836, "600 K": 0.859}, "notes_on_the_results": {"cautions": ["In this cell, some interpolated modes away from Γ are imaginary, and are left out."]}}, "dielectric_response": {"method": "Perturbation theory in r²SCAN+rVV10 by our DFT code, on a shifted 2×2×2 mesh, with the ions' part from the harmonic modes at Γ. One soft mode can dominate that part in a cell.", "known_error": "These weren't themselves checked against measurements. In 356 oxide cells both constants were a median 2% above those of a method in VASP, whose static constant erred by about 25% against measured oxides. That one was 1.6 to 1.8 times too high for five of nine films with much La or Zr, and only 0.4 to 0.6 of the four highest measured constants, those of Nb₂O₅, SrTa₂O₆, LaLuO₃ and a bismuth borate.", "electronic_dielectric_constant": 3.79, "static_dielectric_constant": 15.1, "mean_born_charges_e": {"Ba": 2.84, "O": -2.3, "Si": 3.54, "Zr": 4.88}}, "run_times": ["r²SCAN+rVV10 relaxation, perturbation theory with a field and Allen–Feldman sums in our DFT code (100 atoms): 504 s on 16 vCPUs (AMD EPYC)."]}